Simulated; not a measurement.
{"formula": "Zr2Rh2In3", "space_group": "C2/m", "property": "relaxed structure and formation energy", "method": {"name": "r²SCAN", "program": "dft", "known_error": "On alloys and other crystals with few anions or none in our tests, it missed measured formation enthalpies by 0.05 eV per atom and volumes by 1.5% on average. Its competing phases and elements may have used any of our builds. Put on one zero, their energies agreed within 0.13 meV per atom in nine of ten, but about one magnetic run in fifty ended in another state."}, "notes": ["A learned potential took the relaxation's first steps, and DFT finished it. No distortion of lower symmetry was looked for, except any that an order of spins or orbitals brings, so the crystal may be unstable against one.", "The hull is built from a list of measured and predicted phases of these elements, in the same method. Most of those were relaxed by a learned potential and then loosely by DFT, which in a few left the potential's cell as it was.", "In our tests the cohesive energies of 22 transition metals missed by 0.4 eV per atom on average, and a compound carries its elements' errors in proportion.", "The states at the Fermi level are averaged over about 0.1 eV.", "A label such as In1 counts that element's sites, in the structure's order.", "The formation energy is relative to ω-Zr (lower in r²SCAN than its usual form), fcc Rh and tetragonal In.", "Our list of phases has no other structure of this formula, so none was compared."], "values": {"formation_energy_eV_per_atom": -0.585, "energy_above_hull_meV_per_atom": 76, "cohesive_energy_eV_per_atom": 4.79, "band_gap_eV": 0.0, "states_at_fermi_level_per_eV_per_atom": 0.53, "unenhanced_sommerfeld_coefficient_mJ_per_K2_per_mol_of_atoms": 1.26, "density_g_per_cm3": 8.74, "volume_Å3_per_atom": 19.89, "magnetic_order": "none", "dimensions_of_bonding": 3, "is_polar": false, "nearest_neighbours_Å": {"Rh–In": 2.68, "Zr–Rh": 2.71}, "neighbours": {"Zr": "4 Rh (1 at 2.71, 2 at 2.79 and 1 at 3.16 Å), 8 In at 3.19 to 3.43 Å and 2 Zr at 3.49 Å", "Rh": "5 In (2 at 2.68, 1 at 2.74 and 2 at 2.92 Å) and 4 Zr (1 at 2.71, 2 at 2.79 and 1 at 3.16 Å)", "In1": "4 Rh at 2.68 Å, 2 In at 2.94 Å and 6 Zr (2 at 3.19 and 4 at 3.24 Å)", "In2": "3 Rh (1 at 2.74 and 2 at 2.92 Å), 4 In (1 at 2.84, 1 at 2.94 and 2 at 3.16 Å) and 5 Zr (2 at 3.22, 1 at 3.25 and 2 at 3.43 Å) [distorted cuboctahedron]"}, "shortest_distances_of_other_pairs_Å": {"Rh–Rh": 3.27}, "lowest_mixture_of_other_formulas": [{"formula": "Zr3Rh2In3", "space_group": "P-62m", "share_of_atoms": 0.667, "formation_energy_eV_per_atom": -0.697, "structure_is_by_analogy": true}, {"formula": "RhIn3", "space_group": "P4_2/mnm", "share_of_atoms": 0.191, "formation_energy_eV_per_atom": -0.392, "structure_is_from": "the Materials Project"}, {"formula": "Rh2ZrIn", "space_group": "I4/mmm", "share_of_atoms": 0.143, "formation_energy_eV_per_atom": -0.85, "structure_is_from": "OQMD"}], "energy_above_that_mixture_meV_per_atom": 76}, "structure": {"cell": {"a": 9.932, "b": 4.245, "c": 7.087, "beta": 111.27}, "sites": [["Zr", "4i", 0.3444, 0, 0.2001], ["Rh", "4i", 0.3419, 0, 0.8168], ["In", "2a", 0, 0, 0], ["In", "4i", 0.1241, 0, 0.4451]], "relaxed_in": "r²SCAN", "before_relaxation": {"source": "a calculated one from the Alexandria database", "space_group": "C2/m", "cell": {"a": 9.909, "b": 4.267, "c": 7.177, "beta": 110.85}, "sites": [["Zr", "4i", 0.3455, 0, 0.1984], ["Rh", "4i", 0.3413, 0, 0.814], ["In", "2a", 0, 0, 0], ["In", "4i", 0.1242, 0, 0.4443]]}}, "notes_on_the_results": {"notes": ["No lower state came from starting with parallel or opposed spins."]}, "run_times": {"relaxation_and_ground_state": ["The learned potential PET-MAD, first guess at the structure, which DFT may not use (7 atoms): 12 s on 4 vCPUs (AMD EPYC).", "r²SCAN single point, 8 runs (7 atoms): from 13 s to 40 s (both of those: 240 k-points, spin-polarised, light settings) on 4 vCPUs (Intel Xeon), summing to 2.9 min.", "r²SCAN single point, 5 runs: from 13 s (14 atoms, 120 k-points, spin-polarised, light settings) to 18 s (14 atoms, 144 k-points, spin-polarised, light settings) on 16 vCPUs (Intel Xeon), summing to 81 s.", "r²SCAN relaxation (7 atoms, 288 k-points, 8 steps): 22 s on 16 vCPUs (Intel Xeon).", "r²SCAN single point with band energies (7 atoms, 384 k-points, bands at 424 k-points): 15 s on 16 vCPUs (Intel Xeon).", "Together these used 44 vCPU-minutes."]}}